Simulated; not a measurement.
{"series": "Cr adatoms on metals' fcc (100) faces", "what_changes": "the substrate's metal", "about": "These values are gathered from the members' own records, and the series may have further members that aren't given here. A pair of members is compared in the methods that have both. The methods disagree on it if two put it in opposite orders, each by more than any stated margin, and it's otherwise too close to tell if one is within that margin. Signs are counted likewise. A percentage is null where the mean size is within the margin. Agreement between methods doesn't show that they're right.", "quantities": [{"quantity": "barrier for hopping, in the easiest direction, in eV", "methods_and_checks": ["Plane-wave PAW in the DFT code. Sites and paths were searched on a learned potential that was corrected to each member's first method, and were converged in every semilocal one, while any hybrid's values are single points. A barrier for hopping is the highest saddle on the lowest route that was found from the adatom's lowest site to a copy of it, less that site's energy. On flat faces, mostly of metals, r²SCAN+rVV10's barriers have a median error of 26% against 87 measurements, which misses our mark of 20%."], "members": [{"member": "Al(100)", "r²SCAN+rVV10": 0.672, "PBEsol": 0.767, "RPBE": 0.661}, {"member": "fcc Co(100)", "note": "Its own record lists a doubt.", "RPBE": 0.27, "r²SCAN+rVV10": 0.18}, {"member": "Ni(100)", "RPBE": 0.424, "r²SCAN+rVV10": 0.403}, {"member": "Cu(100)", "r²SCAN+rVV10": 0.37, "PBEsol": 0.441, "RPBE": 0.369}, {"member": "Rh(100)", "note": "Its own record lists a doubt.", "PBEsol": 0.765, "RPBE": 0.616}, {"member": "Pd(100)", "note": "Its own record lists a doubt.", "PBEsol": 0.884, "r²SCAN+rVV10": 0.688, "RPBE": 0.713}, {"member": "Ag(100)", "r²SCAN+rVV10": 0.45, "PBEsol": 0.543, "RPBE": 0.439}, {"member": "Ir(100)", "note": "Its own record lists a doubt.", "r²SCAN+rVV10": 0.774, "PBEsol": 0.886, "RPBE": 0.745}, {"member": "Pt(100)", "r²SCAN+rVV10": 0.877, "PBEsol": 1.065, "RPBE": 0.876}, {"member": "Au(100)", "r²SCAN+rVV10": 0.69, "PBEsol": 0.795, "RPBE": 0.659}]}, {"quantity": "barrier for exchange with a surface atom, in eV", "methods_and_checks": ["Plane-wave PAW in the DFT code. Sites and paths were searched on a learned potential that was corrected to each member's first method, and were converged in every semilocal one, while any hybrid's values are single points. In an exchange the adatom takes a surface atom's place, and that atom becomes the adatom. On flat faces, mostly of metals, r²SCAN+rVV10's barriers have a median error of 26% against 87 measurements, which misses our mark of 20%."], "members": [{"member": "Al(100)", "r²SCAN+rVV10": 0.435, "PBEsol": 0.139, "RPBE": 0.198}, {"member": "Rh(100)", "note": "Its own record lists a doubt.", "r²SCAN+rVV10": 1.339, "PBEsol": 0.766, "RPBE": 0.763}, {"member": "Pd(100)", "note": "Its own record lists a doubt.", "PBEsol": 0.368, "r²SCAN+rVV10": 0.663, "RPBE": 0.34}, {"member": "Ag(100)", "r²SCAN+rVV10": 0.672, "PBEsol": 0.661, "RPBE": 0.423}, {"member": "Pt(100)", "r²SCAN+rVV10": 0.61, "PBEsol": 0.46, "RPBE": 0.385}, {"member": "Au(100)", "r²SCAN+rVV10": 0.315, "PBEsol": 0.324, "RPBE": 0.152}], "agreement": {"margin": 0.02, "all methods": {"on_each_member's_sign": {"agree": 6, "disagree": 0}, "on_each_pair's_order": {"agree": 12, "disagree": 2, "too_close_to_tell": 1}}, "PBEsol against r²SCAN+rVV10": {"on_each_member's_sign": {"agree": 6, "disagree": 0}, "on_each_pair's_order": {"agree": 12, "disagree": 2, "too_close_to_tell": 1}, "mean_difference": -0.219, "mean_absolute_difference_as_percent_of_the_mean_size": 33.1, "mean_absolute_difference_in_changes_between_members_as_percent_of_their_mean_size": 66.5}, "RPBE against r²SCAN+rVV10": {"on_each_member's_sign": {"agree": 6, "disagree": 0}, "on_each_pair's_order": {"agree": 13, "disagree": 1, "too_close_to_tell": 1}, "mean_difference": -0.295, "mean_absolute_difference_as_percent_of_the_mean_size": 44.0, "mean_absolute_difference_in_changes_between_members_as_percent_of_their_mean_size": 40.3}}}, {"quantity": "adsorption energy, in eV", "methods_and_checks": ["Plane-wave PAW in the DFT code. Sites and paths were searched on a learned potential that was corrected to each member's first method, and were converged in every semilocal one, while any hybrid's values are single points. An adsorption energy is from the clean slab and the free atom, and is negative where the atom binds. Against 26 measured adsorption energies of metal atoms, nearly all on metals, r²SCAN+rVV10's median error is 26% (0.53 eV; always guessing the measured median gives 15%), and it binds too strongly in 21. That misses our mark of 10%."], "members": [{"member": "Al(100)", "r²SCAN+rVV10": -2.539, "PBEsol": -2.865, "RPBE": -2.325}, {"member": "fcc Co(100)", "note": "Its own record lists a doubt.", "RPBE": -2.496, "r²SCAN+rVV10": -2.522}, {"member": "Ni(100)", "RPBE": -2.596, "r²SCAN+rVV10": -3.031}, {"member": "Cu(100)", "r²SCAN+rVV10": -2.451, "PBEsol": -2.674, "RPBE": -1.964}, {"member": "Rh(100)", "note": "Its own record lists a doubt.", "r²SCAN+rVV10": -3.682, "PBEsol": -4.146, "RPBE": -3.173}, {"member": "Pd(100)", "note": "Its own record lists a doubt.", "PBEsol": -3.975, "r²SCAN+rVV10": -3.505, "RPBE": -3.052}, {"member": "Ag(100)", "r²SCAN+rVV10": -2.061, "PBEsol": -2.305, "RPBE": -1.631}, {"member": "Ir(100)", "note": "Its own record lists a doubt.", "r²SCAN+rVV10": -4.311, "PBEsol": -4.667, "RPBE": -3.744}, {"member": "Pt(100)", "r²SCAN+rVV10": -4.397, "PBEsol": -4.775, "RPBE": -3.82}, {"member": "Au(100)", "r²SCAN+rVV10": -2.96, "PBEsol": -3.208, "RPBE": -2.429}], "agreement": {"margin": 0.02, "all methods": {"on_each_member's_sign": {"agree": 10, "disagree": 0}, "on_each_pair's_order": {"agree": 43, "disagree": 1, "too_close_to_tell": 1}}, "RPBE against r²SCAN+rVV10": {"on_each_member's_sign": {"agree": 10, "disagree": 0}, "on_each_pair's_order": {"agree": 43, "disagree": 1, "too_close_to_tell": 1}, "mean_difference": 0.423, "mean_absolute_difference_as_percent_of_the_mean_size": 13.4, "mean_absolute_difference_in_changes_between_members_as_percent_of_their_mean_size": 19.1}, "PBEsol against r²SCAN+rVV10": {"on_each_member's_sign": {"agree": 8, "disagree": 0}, "on_each_pair's_order": {"agree": 28, "disagree": 0}, "mean_difference": -0.339, "mean_absolute_difference_as_percent_of_the_mean_size": 10.5, "mean_absolute_difference_in_changes_between_members_as_percent_of_their_mean_size": 11.0}}}]}